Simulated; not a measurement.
{"formula": "EuNiGe2", "space_group": "Cmcm", "property": "relaxed structure and formation energy", "method": {"name": "r²SCAN", "program": "dft", "known_error": "On alloys and other crystals with few anions or none in our tests, it missed measured formation enthalpies by 0.05 eV per atom and volumes by 1.5% on average. Its competing phases and elements may have used one too. Put on one zero, their energies agreed within 0.13 meV per atom in nine of ten, but about one magnetic run in fifty ended in another state."}, "notes": ["A learned potential took the relaxation's first steps, and DFT finished it. No distortion of lower symmetry was looked for, except any that an order of spins or orbitals brings, so the crystal may be unstable against one.", "The hull is built from a list of measured and predicted phases of these elements, in the same method. Most of those were relaxed by a learned potential and then loosely by DFT, which in a few left the potential's cell as it was.", "In our tests the cohesive energies of 22 transition metals missed by 0.4 eV per atom on average, and a compound carries its elements' errors in proportion.", "The states at the Fermi level are averaged over about 0.1 eV.", "A label such as Ge1 counts that element's sites, in the structure's order.", "r²SCAN puts Eu's filled 4f levels too high, which narrows the gap of a compound of divalent Eu or closes it, and its volume can be 5% too small. It also binds trivalent Eu too weakly, by about 0.6 eV for each Eu atom beyond its usual error, in our test against measurement.", "r²SCAN can choose the wrong magnetic order in a metal."], "structure": {"cell": {"a": 4.279, "b": 16.82, "c": 4.162}, "sites": [["Eu", "4c", 0, 0.1082, 0.25], ["Ni", "4c", 0, 0.318, 0.25], ["Ge", "4c", 0, 0.4564, 0.25], ["Ge", "4c", 0, 0.75, 0.25]], "relaxed_in": "r²SCAN", "before_relaxation": {"source": "a calculated one from the Materials Project", "space_group": "Cmcm", "cell": {"a": 4.314, "b": 16.981, "c": 4.185}, "sites": [["Eu", "4c", 0, 0.1079, 0.25], ["Ni", "4c", 0, 0.319, 0.25], ["Ge", "4c", 0, 0.4563, 0.25], ["Ge", "4c", 0, 0.7504, 0.25]]}}, "values": {"formation_energy_eV_per_atom": -0.659, "energy_above_hull_meV_per_atom": 0, "cohesive_energy_eV_per_atom": 4.31, "band_gap_eV": 0.0, "states_at_fermi_level_per_eV_per_atom": 0.63, "unenhanced_sommerfeld_coefficient_mJ_per_K2_per_mol_of_atoms": 1.49, "density_g_per_cm3": 7.89, "volume_Å3_per_atom": 18.72, "magnetic_order": "antiferromagnetic", "kind_of_order_is_decided_in_this_method": true, "net_moment_μB_per_formula_unit": 0.0, "dimensions_of_bonding": 3, "is_polar": false, "nearest_neighbours_Å": {"Ni–Ge": 2.33, "Eu–Ge": 3.17}, "neighbours": {"Eu": "10 Ge at 3.17 to 3.33 Å and 4 Ni at 3.23 Å", "Ni": "5 Ge (1 at 2.33, 2 at 2.37 and 2 at 2.43 Å) and 4 Eu at 3.23 Å", "Ge1": "1 Ni at 2.33 Å, 2 Ge at 2.55 Å and 6 Eu (4 at 3.18 and 2 at 3.33 Å)", "Ge2": "4 Ni (2 at 2.37 and 2 at 2.43 Å), 4 Ge at 2.98 Å and 4 Eu (2 at 3.17 and 2 at 3.20 Å)"}, "shortest_distances_of_other_pairs_Å": {"Ni–Ni": 3.76}, "lowest_mixture_of_other_formulas": [{"formula": "Eu2Ni3Ge5", "space_group": "Ibam", "share_of_atoms": 0.625, "formation_energy_eV_per_atom": -0.578, "structure_is_by_analogy": true}, {"formula": "Eu2NiGe3", "space_group": "P6/mmm", "share_of_atoms": 0.375, "formation_energy_eV_per_atom": -0.696, "structure_is_by_analogy": true}], "energy_above_that_mixture_meV_per_atom": -36}, "notes_on_the_results": {"notes": ["The formation energy is relative to distorted bcc Eu (antiferromagnetic in r²SCAN), ferromagnetic fcc Ni and diamond Ge.", "Learned potentials relaxed some other structures of this formula and put them higher, and DFT didn't calculate them. The nearest is in space group Immm, and is estimated to lie about 75 meV per atom higher.", "The relaxed crystal is itself among the listed phases, one from the Materials Project, and the Materials Project or the COD lists a sample in its space group."]}, "run_times": {"relaxation_and_ground_state": ["r²SCAN single point, 5 runs (8 atoms, spin-polarised): from 15 s (64 k-points) to 37 s (320 k-points, light settings) on 4 vCPUs (AMD EPYC), summing to 2.2 min.", "r²SCAN single point, 8 runs (spin-polarised): from 12 s (8 atoms, 576 k-points) to 48 s (16 atoms, 288 k-points) on 16 vCPUs (AMD EPYC), summing to 3.0 min.", "r²SCAN relaxation (8 atoms, 280 k-points, spin-polarised, 5 steps): 17 s on 16 vCPUs (AMD EPYC).", "r²SCAN single point with band energies (16 atoms, 288 k-points, bands at 394 k-points, spin-polarised): 1.8 min on 16 vCPUs (AMD EPYC).", "Together these used 91 vCPU-minutes."]}}